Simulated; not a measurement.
{"formula": "Ag3Ni2RhO6", "space_group": "C2/m", "property": "relaxed structure and formation energy", "method": {"name": "r²SCAN+U (U = 2.4 eV on Ni)", "program": "dft", "known_error": "On oxides and halides with a U in our tests, it missed measured formation enthalpies by 0.03 eV per atom and volumes by 1% on average. Its competing phases and elements may have used any of our builds. Put on one zero, their energies agreed within 0.13 meV per atom in nine of ten, but about one magnetic run in fifty ended in another state."}, "notes": ["A learned potential took the relaxation's first steps, and DFT finished it. No distortion of lower symmetry was looked for, except any that an order of spins or orbitals brings, so the crystal may be unstable against one.", "The hull is built from a list of measured and predicted phases of these elements, in the same method. Most of those were relaxed by a learned potential and then loosely by DFT, which in a few left the potential's cell as it was.", "The energies of the metals with a U, and of O₂, F₂ and Cl₂, each have a shift that is fitted to measured formation enthalpies.", "The states at the Fermi level are averaged over about 0.1 eV.", "A label such as Ag1 counts that element's sites, in the structure's order.", "The formation energy is relative to fcc Ag, Ni's fitted energy, fcc Rh and O₂'s fitted energy.", "The calculation leaves out spin–orbit coupling, which is strong on Rh, and can change or remove the moments, and with them the order and any gap.", "r²SCAN+U can choose the wrong magnetic order, or give one to a crystal that really has none."], "caution": "Some of these results are doubtful; see the notes after them.", "structure": {"cell": {"a": 5.251, "b": 8.903, "c": 6.191, "beta": 110.06}, "sites": [["Ag", "2a", 0, 0, 0], ["Ag", "4g", 0, 0.3316, 0], ["Ni", "4h", 0, 0.3341, 0.5], ["Rh", "2c", 0, 0, 0.5], ["O", "4i", 0.3969, 0, 0.6842], ["O", "8j", 0.0974, 0.1634, 0.3206]], "relaxed_in": "r²SCAN+U (U = 2.4 eV on Ni)", "before_relaxation": {"source": "a calculated one from the Alexandria database", "space_group": "C2/m", "cell": {"a": 5.352, "b": 9.005, "c": 6.251, "beta": 109.28}, "sites": [["Ag", "2a", 0, 0, 0], ["Ag", "4g", 0, 0.3316, 0], ["Ni", "4h", 0, 0.3344, 0.5], ["Rh", "2c", 0, 0, 0.5], ["O", "4i", 0.3905, 0, 0.6847], ["O", "8j", 0.1012, 0.1628, 0.3213]]}}, "values": {"formation_energy_eV_per_atom": -0.722, "energy_above_hull_meV_per_atom": 91, "band_gap_eV": 0.0, "states_at_fermi_level_per_eV_per_atom": 0.34, "unenhanced_sommerfeld_coefficient_mJ_per_K2_per_mol_of_atoms": 0.8, "density_g_per_cm3": 7.82, "volume_Å3_per_atom": 11.33, "magnetic_order": "ferrimagnetic", "kind_of_order_is_decided_in_this_method": true, "net_moment_μB_per_formula_unit": 2.0, "dimensions_of_bonding": 3, "is_polar": false, "nearest_neighbours_Å": {"Rh–O": 2.0, "Ni–O": 2.02, "Ag–O": 2.37}, "neighbours": {"Ag1": "4 O at 2.37 Å and 6 Ag (2 at 2.95 and 4 at 3.02 Å) [AgO₄ square, angles 76 to 104°]", "Ag2": "4 O (2 at 2.37 and 2 at 2.40 Å) and 6 Ag (1 at 2.95, 3 at 3.00 and 2 at 3.02 Å) [AgO₄ square, angles 78 to 103°]", "Ni": "6 O (2 at 2.02 and 4 at 2.05 Å) [NiO₆ octahedron, angles 83 to 97°]", "Rh": "6 O at 2.00 Å [RhO₆ octahedron, angles 84 to 96°]", "O1": "1 Rh at 2.00 Å, 2 Ni at 2.05 Å and 2 Ag at 2.37 Å", "O2": "1 Rh at 2.00 Å, 2 Ni at 2.02 and 2.05 Å and 2 Ag at 2.37 and 2.40 Å"}, "shortest_distances_of_other_pairs_Å": {"Ni–Ni": 2.95, "Ni–Rh": 2.97, "Ag–Rh": 3.1, "Ag–Ni": 3.1}, "lowest_mixture_of_other_formulas": [{"formula": "Ag2NiRhO4", "space_group": "P2/m", "share_of_atoms": 0.667, "formation_energy_eV_per_atom": -0.821, "structure_is_by_analogy": true}, {"formula": "AgNiO2", "space_group": "P6_3/mmc", "share_of_atoms": 0.333, "formation_energy_eV_per_atom": -0.76, "structure_is_from": "the Materials Project"}], "energy_above_that_mixture_meV_per_atom": 78}, "notes_on_the_results": {"notes": ["Through its 4 O, Ag1 shares edges with 2 Ag and 2 Rh, and corners with 8 Ni. Through its 4 O, Ag2 shares edges with 2 Ag and 2 Ni, and corners with 4 Ni and 4 Rh. Through its 6 O, Ni shares edges with 2 Ag, 3 Ni and 3 Rh, and corners with 8 Ag. Through its 6 O, Rh shares edges with 2 Ag and 6 Ni, and corners with 8 Ag.", "The crystal lies 91 meV per atom above another structure of this formula, one built by analogy with a form of Li₃Ni₂RhO₆, in space group C2/m too but with its atoms arranged differently. That structure has a formation energy of −0.813 eV per atom and 12.1 Å³ per atom, and is listed with 12 atoms in its primitive cell. On its own mesh of k-points, that structure's gap is zero in r²SCAN+U (a full calculation may find another magnetic order, and a gap that differs by about 1 eV).", "Occupations of the d shells' natural orbitals, out of 1 for each spin, with U = 2.4 eV on Ni: Ni, majority 1.00 × 3, 0.96, 0.95 and minority 1.00 × 3, 0.18, 0.17.", "The electrons with a U may settle in several states, and this is the lowest that a search found in this cell.", "The crystal comes out as a metal with its U, which suits insulators: a U favours moments, and an order of charges or orbitals that would open a gap can be missed."]}, "run_times": {"relaxation_and_ground_state": ["The learned potential PET-OMat, first guess at the structure, which DFT may not use (12 atoms): 7 s on 4 vCPUs (Intel Xeon).", "r²SCAN+U single point, 4 runs (12 atoms, spin-polarised): from 51 s (63 k-points) to 66 s (135 k-points, light settings) on 4 vCPUs (Intel Xeon), summing to 3.9 min.", "r²SCAN+U single point, 4 runs (spin-polarised, light settings): from 24 s (24 atoms, 90 k-points) to 1.7 min (48 atoms, 40 k-points) on 16 vCPUs (Intel Xeon), summing to 3.1 min.", "r²SCAN+U search for the lowest filling of the orbitals, 2 runs (12 atoms, 3×3×3 k-mesh, spin-polarised, light settings): 20 to 34 s each on 4 vCPUs (Intel Xeon).", "r²SCAN+U single point, 10 runs (12 atoms): from 10 s (45 k-points, spin-polarised, light settings) to 54 s (135 k-points, spin-polarised, light settings) on 4 vCPUs (Intel Xeon), summing to 4.1 min.", "r²SCAN+U single point, 7 runs (spin-polarised): from 5 s (12 atoms, 180 k-points, light settings) to 5.4 min (48 atoms, 200 k-points) on 16 vCPUs, summing to 8.7 min.", "r²SCAN+U relaxation, 3 runs (spin-polarised): from 32 s (12 atoms, 294 k-points, 6 steps) to 2.4 min (48 atoms, 84 k-points, 5 steps) on 16 vCPUs (Intel Xeon), summing to 3.8 min.", "r²SCAN+U single point with band energies, 2 runs (12 atoms, 800 k-points, spin-polarised): 65 s (bands at 25 k-points) and 98 s (bands at 492 k-points) on 16 vCPUs (Intel Xeon).", "Together these used 5.5 vCPU-hours."]}}